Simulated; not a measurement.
{"series": "the reactions of one O vacancy (at O79, a vacancy of O) in a stack of amorphous Al₂O₃ on amorphous In₃GaZn₂O₈, by the reagent", "what_changes": "the reagent", "about": "These values are gathered from the members' own records, and the series may have further members that aren't given here. A pair of members is compared in the methods that have both. The methods disagree on it if two put it in opposite orders, each by more than any stated margin, and it's otherwise too close to tell if one is within that margin. Signs are counted likewise. A percentage is null where the mean size is within the margin. Agreement between methods doesn't show that they're right.", "quantities": [{"quantity": "the barrier from the start, in eV", "methods_and_checks": ["Plane-wave PAW DFT, with waves that fade out about a cutoff of 510 eV and end at 561, the one k-point (¼, ¼, ¼) and 0.01 eV of Gaussian smearing. A learned potential proposed each route, and r²SCAN and HSE06 each relaxed its ends and its elastic band, unless a member's note says otherwise. The other hybrids are single points on HSE06's path, and the other functionals on r²SCAN's. Each member has its own lowest route, so the partner atoms can differ, as well as what the series changes. A route has a start and an end. Each is this route's own local minimum, with the reactants or the products side by side, and their lowest form can lie well under it. Against 10 measured activation energies of H₂'s reaction with dangling bonds and of the H's loss, with zero-point terms, HSE06 was 0.35 eV off on average (16% of their size). That missed our marks, but beat predicting no change between like cases. The others' mean misses were: HISS 0.36 eV (17%), r²SCAN 0.39 eV (18%). At the Si and Ge of a channel, its barriers counted from H₂ in the gas were on average 0.33 eV too low (21%), and its energies to free an H atom 0.48 eV too high (18%). Some of the measured barriers count from H₂ dissolved in the oxide, which could move that first error by 0.1 eV (6%) either way. Those are all in Si, SiGe, SiC or SiO₂, and no other material's, passivant's or step's energy was checked."], "members": [{"member": "H that leaves", "note": "The step is H in the O vacancy → the vacancy + H on a nearby anion, in a cell of charge +1. In HSE06 an atom over 5 Å away moves by over 0.4 Å between the ends, so the energies may include a change in the stack itself. The two paths differ in whether Al156–H271 changes, so some of the functionals' spread may come from that.", "HSE06": 3.5, "HISS": 3.81, "r²SCAN": 3.47}, {"member": "a proton that strips its H", "note": "The step is H in the O vacancy + H on a nearby anion → the vacancy + H₂, in a cell of charge +2. In HSE06 the program warned that an end may lie above its minimum, which would make the barrier from it too low. In HSE06 and r²SCAN an atom over 5 Å away moves by over 0.4 Å between the ends, so the energies may include a change in the stack itself. In HSE06 the path dips at least 0.15 eV under its start on that side of the top, so the barrier from that dip is higher. The two paths differ in whether Al151–O233 and O73–Al151 change, so some of the functionals' spread may come from that. ", "HSE06": 2.11, "HISS": 2.04}]}, {"quantity": "the reverse barrier, in eV", "methods_and_checks": ["Plane-wave PAW DFT, with waves that fade out about a cutoff of 510 eV and end at 561, the one k-point (¼, ¼, ¼) and 0.01 eV of Gaussian smearing. A learned potential proposed each route, and r²SCAN and HSE06 each relaxed its ends and its elastic band, unless a member's note says otherwise. The other hybrids are single points on HSE06's path, and the other functionals on r²SCAN's. Each member has its own lowest route, so the partner atoms can differ, as well as what the series changes. A route has a start and an end. Each is this route's own local minimum, with the reactants or the products side by side, and their lowest form can lie well under it. Against 10 measured activation energies of H₂'s reaction with dangling bonds and of the H's loss, with zero-point terms, HSE06 was 0.35 eV off on average (16% of their size). That missed our marks, but beat predicting no change between like cases. The others' mean misses were: HISS 0.36 eV (17%), r²SCAN 0.39 eV (18%). At the Si and Ge of a channel, its barriers counted from H₂ in the gas were on average 0.33 eV too low (21%), and its energies to free an H atom 0.48 eV too high (18%). Some of the measured barriers count from H₂ dissolved in the oxide, which could move that first error by 0.1 eV (6%) either way. Those are all in Si, SiGe, SiC or SiO₂, and no other material's, passivant's or step's energy was checked."], "members": [{"member": "H that leaves", "note": "The step is H in the O vacancy → the vacancy + H on a nearby anion, in a cell of charge +1. In HSE06 an atom over 5 Å away moves by over 0.4 Å between the ends, so the energies may include a change in the stack itself. The two paths differ in whether Al156–H271 changes, so some of the functionals' spread may come from that.", "HSE06": 1.44, "HISS": 1.48, "r²SCAN": 1.29}, {"member": "a proton that strips its H", "note": "The step is H in the O vacancy + H on a nearby anion → the vacancy + H₂, in a cell of charge +2. In HSE06 the program warned that an end may lie above its minimum, which would make the barrier from it too low. In HSE06 and r²SCAN an atom over 5 Å away moves by over 0.4 Å between the ends, so the energies may include a change in the stack itself. In HSE06 the path dips at least 0.15 eV under its start on that side of the top, so the barrier from that dip is higher. The two paths differ in whether Al151–O233 and O73–Al151 change, so some of the functionals' spread may come from that. ", "HSE06": 1.1, "HISS": 1.26, "r²SCAN": 1.13}], "agreement": {"margin": 0.05, "all methods": {"on_each_member's_sign": {"agree": 2, "disagree": 0}, "on_each_pair's_order": {"agree": 1, "disagree": 0}}, "HISS against HSE06": {"on_each_member's_sign": {"agree": 2, "disagree": 0}, "on_each_pair's_order": {"agree": 1, "disagree": 0}, "mean_difference": 0.1, "mean_absolute_difference_as_percent_of_the_mean_size": 7.9, "mean_absolute_difference_in_changes_between_members_as_percent_of_their_mean_size": 35.3}, "r²SCAN against HSE06": {"on_each_member's_sign": {"agree": 2, "disagree": 0}, "on_each_pair's_order": {"agree": 1, "disagree": 0}, "mean_difference": -0.06, "mean_absolute_difference_as_percent_of_the_mean_size": 7.1, "mean_absolute_difference_in_changes_between_members_as_percent_of_their_mean_size": 52.9}}}, {"quantity": "the reaction energy, in eV", "methods_and_checks": ["Plane-wave PAW DFT, with waves that fade out about a cutoff of 510 eV and end at 561, the one k-point (¼, ¼, ¼) and 0.01 eV of Gaussian smearing. A learned potential proposed each route, and r²SCAN and HSE06 each relaxed its ends and its elastic band, unless a member's note says otherwise. The other hybrids are single points on HSE06's path, and the other functionals on r²SCAN's. Each member has its own lowest route, so the partner atoms can differ, as well as what the series changes. A route has a start and an end. Each is this route's own local minimum, with the reactants or the products side by side, and their lowest form can lie well under it. Against 10 measured activation energies of H₂'s reaction with dangling bonds and of the H's loss, with zero-point terms, HSE06 was 0.35 eV off on average (16% of their size). That missed our marks, but beat predicting no change between like cases. The others' mean misses were: HISS 0.36 eV (17%), r²SCAN 0.39 eV (18%). At the Si and Ge of a channel, its barriers counted from H₂ in the gas were on average 0.33 eV too low (21%), and its energies to free an H atom 0.48 eV too high (18%). Some of the measured barriers count from H₂ dissolved in the oxide, which could move that first error by 0.1 eV (6%) either way. Those are all in Si, SiGe, SiC or SiO₂, and no other material's, passivant's or step's energy was checked."], "members": [{"member": "H that leaves", "note": "The step is H in the O vacancy → the vacancy + H on a nearby anion, in a cell of charge +1. In HSE06 an atom over 5 Å away moves by over 0.4 Å between the ends, so the energies may include a change in the stack itself. The two paths differ in whether Al156–H271 changes, so some of the functionals' spread may come from that.", "HSE06": 2.05, "HISS": 2.32, "r²SCAN": 2.18}, {"member": "a proton that strips its H", "note": "The step is H in the O vacancy + H on a nearby anion → the vacancy + H₂, in a cell of charge +2. In HSE06 the program warned that an end may lie above its minimum, which would make the barrier from it too low. In HSE06 and r²SCAN an atom over 5 Å away moves by over 0.4 Å between the ends, so the energies may include a change in the stack itself. In HSE06 the path dips at least 0.15 eV under its start on that side of the top, so the barrier from that dip is higher. The two paths differ in whether Al151–O233 and O73–Al151 change, so some of the functionals' spread may come from that. ", "HSE06": 1.01, "HISS": 0.79}]}]}